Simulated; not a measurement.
{"property": "capture of carriers at a defect's level", "host": "monoclinic HfO₂", "formula": "HfO2", "space_group": "P2_1/c", "defect": "Sr on a site of Hf next to Ta on a site of Hf", "symbol": "Sr_Hf–Ta_Hf", "level": "(+1/0)", "series": ["Capture at the levels of Sr_Hf–Ta_Hf in monoclinic HfO₂", "Capture at the (+1/0) level of Sr_Hf in monoclinic HfO₂, alone and with a neighbouring defect", "Capture at the (+1/0) level of Ta_Hf in monoclinic HfO₂, alone and with a neighbouring defect"], "method": "Every value is calculated by DFT, and not measured, in our plane-wave PAW DFT code. Each is under its method's name: the screened hybrid HSE06; DD-r²SCAN, which is r²SCAN with a share of 1/ε∞ = 0.22 of unscreened exact exchange; the middle-range hybrid HISS; or plain r²SCAN, whose gap is too narrow. The cell has 144 sites, on r²SCAN's lattice, with one mean-value k-point and smooth cutoffs centred on 510 eV (HSE06 and HISS) and 540 eV (DD-r²SCAN and r²SCAN). Each charge's start came from a search of many sites, shapes and spins in r²SCAN and HSE06, on an earlier build. HSE06 relaxed those starts. To find two states that a downhill path joins, one charge's structure is then given the other charge and relaxed. Each method relaxed both states at those spins, and followed each along the line through the minima, with closed shells kept unpolarised. Lower electronic states were searched for at both minima's structures, and not at the other points. The points take a looser SCF tolerance than the default, which moved a test's energy by under 0.2 meV. Where the carrier leaves its orbital on the defect, the difference of the two curves is extended as a straight line. Levels have Kumagai and Oba's correction (Phys. Rev. B 89, 195205), and count from that method's own band edges. The ions beyond the cell are added, as a second vibration that a point charge displaces, to the relaxation energies, Huang–Rhys factors, light, barriers and cross-sections. Cross-sections follow Alkauskas, Yan and Van de Walle (Phys. Rev. B 90, 075202), on each method's anharmonic curves. All take HSE06's electron–phonon coupling with the bands within 26 meV of the edge, uncorrected for the cell's charge, and a point charge's Sommerfeld factor at HSE06's harmonic mean mass. That analysis is by our own code. There is no spin–orbit coupling, dispersion term, vibrational entropy or narrowing of the gap by vibrations.", "lab_check": {"result": "This kind missed most of the marks that were set before it was compared with measurements. Only its levels passed. The figures are HSE06's, mostly for Si, Ge and GaN, and no gate oxide or silicon nitride was checked.", "levels": "Passed in HSE06 and DD-r²SCAN, and missed in the other two. 55 of 57 were found, and missed by 0.13 eV on average (10% of the gap), and by up to 0.67. DD-r²SCAN's missed by 0.13, HISS's by 0.18 and r²SCAN's by 0.28. Differences within a host missed by 0.14 eV, which is 90% of their mean size, though those over 0.2 eV had the right sign in 93% of pairs. The only three in oxides (Ga₂O₃ and ZnO) were all about 0.4 eV too shallow (34 to 71% of their depth). HSE06's gaps of GaN and AlN are 8% too narrow, and the other hybrids' 5 to 16% too wide. Oxides' gaps may be further off.", "relaxation_energies": "Missed. 20 were too large by 0.17 eV on average (53% of the measured mean), as an offset and not a factor, and the other hybrids' were larger still. In GaN about 0.07 eV of that comes from how the measured ones are defined. Changes within a host were good to 28%, and those over 0.1 eV had the right sign in 96% of pairs. Ten phonon energies were 37% too low, largely as they leave out the ions beyond the cell.", "light": "Missed. All 16 energies were too low, by 0.45 eV on average (17%; DD-r²SCAN's missed by 12% and HISS's by 11%) and by up to 1.3 in ZnO, though changes over 0.2 eV within a host all had the right sign. Ten widths in GaN were within 11% on average, but their order was unreliable.", "cross_sections": "Missed badly. 30 of 44 got a value. The 16 that release under three times their relaxation energy were off by a median factor of 10, and by up to 10⁵. The other 14 were off by a median factor of about 6,000, and by up to 10¹⁰ or more, nearly all too low, as were all 7 at attractive centres.", "barriers": "Missed. The cross-sections' own had a value for only 11, which missed by 0.02 eV on average, or as much as their size. Of the 16 classical barriers on the curves, 8 were under 0.1 eV, and the rest were 0.12 to 2.3 eV. So a high barrier or a small cross-section here doesn't show that the real capture is slow."}, "known_error": "A random sample, of 69 levels of 25 defects, was repeated in HSE06 in a cell about twice as large, at one k-point. In gaps over 2 eV the levels moved by 0.3% of the gap on average, the relaxation energies by 1.5% of their mean and the barriers by 5% of theirs. In narrower gaps those were 1.3%, 7% and 27%, the last mostly in a few cases. Cross-sections typically moved under twofold, but at worst by over 10⁵ (in Ge). By the later, fuller set of those repeats, about one in nine distances between the minima, and one in seven Huang–Rhys factors, moved by 10% or more. Searching 26 crossings in all coordinates changed their barriers by about 20% of their mean, and lowered 5 by over 0.1 eV. In a small cell, VASP's HSE06 repeated 172 sums of the two relaxation energies to 0.3% of their mean in the wider gaps, and to 0.5% in the narrower. In one more it ended in another electronic state, and was 55% higher. A barrier that rests on an extended curve is rough. Searching 61 defects again, with three times the random moves, found a lower state at 7 of their 183 stable charges (4%).", "definitions": "Q is the mass-weighted distance along the straight line from the higher charge's minimum (x = 0) to the lower's (x = 1). A charge's relaxation energy is its energy at the other's structure above its own minimum. Its phonon energy is from the cell's curvature along Q about that minimum, and its Huang–Rhys factor counts the phonons in its relaxation. A barrier on the curves is the least classical energy at which the two states meet, with the carrier at its band's edge. Tunnelling or a crossing off the line can make a real activation energy far lower, and a repulsive centre's field adds to it. Marcus's is (released − λ)²/4λ, for the mean relaxation energy λ, where the two are within twofold. A capture is inverted if it releases more than the final charge's relaxation energy. Light's energies are vertical ones, between the level and that band's edge. They're given where they lie in the gap and both charges keep the carrier on the defect, and don't show that it glows. A width is at half height, for a Gaussian. It takes one vibration along the line for all those in the cell, and so is narrower than they would give wherever soft and stiff ones both take part. A cross-section is for direct capture by many phonons alone, into one final structure, and is the coefficient over √(3kT/m), with the density-of-states mass. It leaves out capture through excited or hydrogen-like states, other vibrations, Auger capture and light, so a real one can be far larger. The carrier is taken to be in its band, though many oxides trap holes by themselves. A host's atom between the sites, with an empty site beside it, has sometimes just swung aside by about 1 Å, with its bonds whole. A small v is a vacancy.", "notes_with_values_in_HSE06_unless_they_name_another_method": ["In this host HSE06 traps a hole with no defect, about 0.11 eV from its band's edge. So a defect binds one only by as much as its level is deeper than that.", "Some of these results are doubtful; see the notes after them."], "band_gap_eV": {"HSE06": 5.72, "DD-r²SCAN": 6.58, "HISS": 6.58, "r²SCAN": 4.59}, "level_above_valence_band_eV": {"HSE06": 1.01, "DD-r²SCAN": 1.3, "HISS": 1.59, "r²SCAN": 0.02}, "distance_between_the_minima_u½Å": {"HSE06": 4.87, "DD-r²SCAN": 4.87, "HISS": 5.03, "r²SCAN": 5.0}, "longest_move_of_an_atom_Å": {"HSE06": 0.51, "DD-r²SCAN": 0.51, "HISS": 0.55, "r²SCAN": 0.49}, "part_of_each_relaxation_energy_from_ions_beyond_the_cell_eV": 0.28, "states": [{"charge": 1, "net_spin_μB": 0, "structure_in_HSE06": "One Sr lies on a 7-fold site of Hf, with 7 O at 2.29 to 2.73 Å. One Ta lies on a 7-fold site of Hf, with 7 O at 1.86 to 2.24 Å. Those two atoms are 3.94 Å apart. Of the host's other atoms, these have drawn together: O–O from 2.53 to 1.46 Å and O–Hf from 3.57 to 2.87 Å.", "relaxation_is_a_rough_one_from_an_extended_curve_in": "DD-r²SCAN and HISS", "relaxation_energy_eV": {"HSE06": 2.08, "DD-r²SCAN": 2.46, "HISS": 3.05, "r²SCAN": 0.9}, "phonon_energy_meV": {"HSE06": 44, "DD-r²SCAN": 44, "HISS": 46, "r²SCAN": 39}, "Huang_Rhys_factor": {"HSE06": 44.0, "DD-r²SCAN": 52.0, "HISS": 63.0, "r²SCAN": 19.0}}, {"charge": 0, "net_spin_μB": 1, "structure_in_HSE06": "One Sr lies on a 7-fold site of Hf, with 7 O at 2.31 to 2.46 Å. One Ta lies on a 7-fold site of Hf, with 7 O at 1.86 to 2.22 Å. Those two atoms are 3.96 Å apart.", "relaxation_is_a_rough_one_from_an_extended_curve_in": "HSE06", "relaxation_energy_eV": {"HSE06": 4.24, "DD-r²SCAN": 4.37, "HISS": 4.69, "r²SCAN": 3.9}, "phonon_energy_meV": {"HSE06": 31, "DD-r²SCAN": 31, "HISS": 31, "r²SCAN": 27}, "Huang_Rhys_factor": {"HSE06": 130.0, "DD-r²SCAN": 140.0, "HISS": 150.0, "r²SCAN": 140.0}}], "electron_capture": {"reaction": "Sr_Hf–Ta_Hf(+1) + e⁻ → Sr_Hf–Ta_Hf(0)", "centre": "attractive", "energy_released_eV": {"HSE06": 4.7, "DD-r²SCAN": 5.28, "HISS": 4.98, "r²SCAN": 4.57}, "barrier_rests_on_an_extended_curve_in": "HSE06, DD-r²SCAN, HISS and r²SCAN", "barrier_on_the_curves_eV": {"HSE06": 0.01, "DD-r²SCAN": 0.06, "HISS": 0.01, "r²SCAN": 0.03}, "Marcus's_barrier_eV": {"DD-r²SCAN": 0.26, "HISS": 0.08}, "emitted_light_eV": {"DD-r²SCAN": 0.91, "HISS": 0.29, "r²SCAN": 0.67}, "no_cross_section": "No usable electron–phonon coupling was obtained."}, "hole_capture": {"reaction": "Sr_Hf–Ta_Hf(0) + h⁺ → Sr_Hf–Ta_Hf(+1)", "centre": "neutral", "energy_released_eV": {"HSE06": 1.01, "DD-r²SCAN": 1.3, "HISS": 1.59, "r²SCAN": 0.02}, "Marcus's_barrier_eV": {"DD-r²SCAN": 0.33, "HISS": 0.33}, "absorbed_light_that_frees_the_carrier_eV": {"DD-r²SCAN": 5.67, "HISS": 6.28, "r²SCAN": 3.92}, "no_cross_section": "No usable electron–phonon coupling was obtained."}, "agreement_between_methods": {"the_level_lies": {"in the gap's lower half": "HSE06, DD-r²SCAN, HISS and r²SCAN"}, "the_lower_barrier_on_the_curves_is": {"the electron's": "HSE06, DD-r²SCAN, HISS and r²SCAN"}, "the_electron's_capture_is": {"inverted": "HSE06, DD-r²SCAN, HISS and r²SCAN"}, "the_hole's_capture_is": {"not inverted": "HSE06, DD-r²SCAN, HISS and r²SCAN"}, "range_of_λ_among_the_hybrids_as_percent_of_its_mean": 20}, "atoms_in_HSE06": {"orbital_that_takes_the_carrier": "By Löwdin's projections at x = 0.4 and one k-point, which can make like atoms differ, it has 44% on O14 (mostly p) and 43% on O13 (mostly p), and 6% on the half of the atoms that is furthest from the defect.", "bonds_and_near_distances_that_change_most_Å_from_+1_to_0": ["O13–O14 1.462 → 2.083", "O13–Sr1 2.732 → 2.365", "Hf2–O14 2.681 → 2.447", "O13–Hf1 2.870 → 3.084", "Hf3–O14 2.365 → 2.191", "O15–Hf2 2.003 → 2.107"], "columns": "atom | place at x = 0, in Å from the defect's middle | move to x = 1, in Å | moments at x = 0 and 1, in μB | Bader charges likewise", "nearest_atoms": ["Sr1 | -1.34 -1.43 0.20 | -0.12 0.07 0.02 | 0.00 0.03 | 1.62 1.61", "Ta1 | 1.34 1.43 -0.20 | 0.00 -0.01 0.00 | 0.00 0.00 | 3.08 3.08", "O1 | -0.21 0.45 -0.49 | -0.02 0.03 0.01 | 0.00 0.00 | -1.27 -1.27", "O2 | 0.23 2.86 0.49 | 0.01 0.01 -0.01 | 0.00 0.00 | -1.31 -1.32", "O3 | 1.97 0.02 1.18 | 0.02 -0.01 0.00 | 0.00 0.00 | -1.37 -1.38", "O4 | 0.67 2.03 -2.06 | 0.00 -0.01 -0.01 | 0.00 0.00 | -1.33 -1.34", "O5 | 2.89 2.47 -1.12 | 0.00 -0.01 0.00 | 0.00 0.00 | -1.38 -1.38", "O6 | 2.47 2.44 1.44 | 0.00 -0.01 -0.01 | 0.00 0.00 | -1.39 -1.39", "O7 | 2.41 -0.15 -1.39 | -0.01 0.00 0.01 | 0.00 0.00 | -1.40 -1.40", "O8 | -2.34 -2.86 -1.31 | 0.01 0.00 0.00 | 0.00 0.00 | -1.39 -1.40", "O9 | -0.76 -0.56 2.34 | 0.01 -0.01 0.02 | 0.00 0.00 | -1.34 -1.34", "O10 | -2.74 -2.92 1.50 | -0.03 0.00 0.01 | 0.00 0.00 | -1.40 -1.39", "O11 | -2.68 -0.13 -1.47 | -0.03 0.02 -0.02 | 0.00 0.00 | -1.40 -1.40", "O12 | -3.18 -0.07 1.32 | -0.04 0.02 0.02 | 0.00 0.01 | -1.40 -1.40", "O13 | 1.09 -2.49 0.83 | -0.42 0.19 -0.22 | 0.00 0.52 | -0.76 -1.03", "Hf1 | 3.56 -1.16 0.19 | -0.03 -0.05 0.04 | 0.00 0.00 | 2.77 2.78", "Hf2 | 1.38 -4.11 -0.46 | 0.02 0.14 0.15 | 0.00 0.00 | 2.75 2.76", "O14 | 2.39 -2.58 1.50 | 0.13 -0.14 -0.01 | 0.00 0.39 | -0.75 -1.16", "Hf3 | 3.14 -4.32 2.91 | 0.00 0.03 -0.03 | 0.00 0.02 | 2.76 2.77", "O15 | 2.48 -5.45 -1.46 | -0.03 0.04 0.04 | 0.00 0.00 | -1.40 -1.41"]}, "curves_in_HSE06": {"columns": "x | Q in u½Å | the cell's energy in eV above its own minimum, of Sr_Hf–Ta_Hf(+1) | of Sr_Hf–Ta_Hf(0). Brackets mark a point that the curve leaves out, as one charge's electrons are changing their state there or before it, and a dash one that wasn't obtained.", "points": ["-0.54 | -2.63 | 2.650 | –", "-0.42 | -2.06 | 1.444 | –", "-0.30 | -1.45 | 0.635 | –", "-0.18 | -0.90 | 0.217 | (4.564)", "0.00 | 0.00 | 0.000 | (3.975)", "0.20 | 0.97 | 0.181 | 2.405", "0.40 | 1.95 | 0.606 | 1.234", "0.60 | 2.92 | 1.113 | 0.500", "0.80 | 3.89 | 1.543 | 0.115", "1.00 | 4.87 | (1.799) | 0.000", "1.22 | 5.92 | (1.948) | 0.115", "1.50 | 7.31 | (2.139) | 0.562", "1.82 | 8.86 | – | 1.380", "2.15 | 10.45 | – | 2.732"]}, "host_crystal": {"primitive_cell_Å": ["5.1136 0.0000 -0.0068", "0.0000 5.1816 0.0000", "-0.8647 0.0000 5.2237"], "supercell_matrix": [[-1, 2, -1], [1, 2, 1], [2, -1, -1]], "nearest_image_Å": 12.4, "means_over_directions_in_r²SCAN": {"optical_permittivity": 4.55, "static_permittivity": 17.6, "mean_longitudinal_optical_phonon_meV": 83}, "masses_of_one_band_and_valley_in_HSE06": {"electron": {"density_of_states": 1.6, "harmonic_mean": 1.3}, "hole": {"density_of_states": 3.1, "harmonic_mean": 2.7}}}, "notes_on_the_results": {"notes_with_values_in_HSE06_unless_they_name_another_method": ["At the other charge's structure Sr_Hf–Ta_Hf(+1) has a lower electronic state than the one whose values are given: by 0.74 eV in HSE06 (net spin 0 μB) and 0.46 eV in r²SCAN (net spin 2 μB).", "Sr_Hf–Ta_Hf(0) is never the lowest charge (a negative U), by at least 0.03 eV: +1 and -1 are equal at 0.98 eV from the valence band's edge.", "When the search's Sr_Hf–Ta_Hf(+1), which is 0.37 eV above the lowest, was given an electron, it relaxed to a state 0.12 eV above the lowest Sr_Hf–Ta_Hf(0).", "In HSE06 the relaxation energy of Sr_Hf–Ta_Hf(+1) is from a calculated point that the curves leave out, where the carrier has partly spread. The extended curve passes above it, at 2.30 eV, since the spreading lowers that point and the extension can overshoot.", "In r²SCAN the relaxation energy of Sr_Hf–Ta_Hf(+1) is from a calculated point that the curves leave out, where the carrier has partly spread. The extended curve passes above it, at 1.64 eV, since the spreading lowers that point and the extension can overshoot."]}, "run_times": ["HSE06 relaxation and search for lower electronic states in our DFT code, 4 runs (144 atoms): 33 to 48 s each on one H100.", "HSE06 in our DFT code: both charges' relaxations, the points of both curves, and the searches for lower electronic states (144 atoms): 258 s on one H100.", "HSE06 relaxation of the perfect supercell, and band edges in the primitive cell, in our DFT code (144 atoms): 19 s on one H200.", "HSE06 electron–phonon couplings with the band edges in our DFT code (144 atoms): 72 s on one H100.", "DD-r²SCAN in our DFT code: both charges' relaxations, the points of both curves, and the searches for lower electronic states (144 atoms): 373 s on one H100.", "DD-r²SCAN relaxation of the perfect supercell, and band edges in the primitive cell, in our DFT code (144 atoms): 17 s on one H200.", "HISS in our DFT code: both charges' relaxations, the points of both curves, and the searches for lower electronic states (144 atoms): 538 s on one H100.", "HISS relaxation of the perfect supercell, and band edges in the primitive cell, in our DFT code (144 atoms): 49 s on one H200.", "r²SCAN in our DFT code: both charges' relaxations, the points of both curves, and the searches for lower electronic states (144 atoms): 1,211 s on 32 vCPUs (Intel Xeon 6975P-C).", "r²SCAN relaxation of the perfect supercell, and band edges in the primitive cell, in our DFT code (144 atoms): 20 s on 32 vCPUs (AMD EPYC)."]}